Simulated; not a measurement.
{"formula": "Tl2PtBrCl5", "space_group": "I4mm", "property": "spin–orbit splittings at the band edges", "method": {"name": "r²SCAN with spin–orbit coupling", "program": "dft", "known_error": "In our tests on 11 semiconductors with no atom heavier than tellurium, r²SCAN's split-off energies were typically 5% under the measured ones (in Carrier and Wei, arXiv:cond-mat/0403409), while its gaps are usually too narrow, and its spin splittings have had only one test against measurement (Sakano et al., arXiv:1205.3005)."}, "notes": ["The bands, and so the gap, were made self-consistent with spin–orbit coupling, with no atom moved.", "Coordinates of k are in the reciprocal axes of the conventional cell.", "The remaining notes are on the crystal's structure and ground state.", "In our tests on compounds of Rh, Ir, Pd, Pt or Au with oxygen or a halogen, the gap in r²SCAN+rVV10 was typically 30 to 50% narrower than HSE06's, which may itself be too wide."], "values": {"r²SCAN_gap_without_the_coupling_eV": 1.56, "r²SCAN_gap_with_the_coupling_eV": 1.45, "valence_top_at": "near k = (0.5, 0.48, 0.48)", "conduction_bottom_at": "zone-boundary point k = (0, 0, 1)", "valence_spin_splitting_meV": 4, "conduction_spin_splitting_meV": 0, "conduction_spin_splitting_coefficient_α_eV_Å": "under 0.05"}, "structure": {"cell": {"a": 6.909, "c": 9.809}, "sites": [["Tl", "4b", 0, 0.5, 0], ["Pt", "2a", 0, 0, 0.2491], ["Br", "2a", 0, 0, 0.4992], ["Cl", "2a", 0, 0, 0.0102], ["Cl", "8c", 0.2382, 0.2382, 0.2498]], "relaxed_in": "r²SCAN+rVV10", "starting_structure": "a calculated one from the Alexandria database"}, "ground_state": {"method": "r²SCAN+rVV10", "program": "dft", "energy_above_hull_meV_per_atom": 3, "magnetic_order": "none"}, "notes_on_the_results": {"notes": ["Without the coupling, neither edge is a threefold level that lies clear of the other bands, so no split-off energy is given.", "Spins at the valence edge: the band's two branches lie 4.0 meV apart. The edge is a valley away from the k-points at which time reversal makes them meet, so it has no linear coefficient. Of such points the band comes nearest to the edge at the zone-boundary point k = (0.5, 0.5, 0), 42 meV lower, near which its branches part by 2αk, with α of 0.23 eV Å along [1 −1 0] and next to nothing across it.", "Spins at the conduction edge: the band's two branches lie within 1 meV of each other. Near the zone-boundary point k = (0, 0, 1) they have no splitting that is linear in k, or one with a coefficient under 0.05 eV Å. The fit gives about 0.020, which is too small to be resolved here."]}, "run_times": {"this_property": ["r²SCAN single point, 2 runs (9 atoms): 5 s (75 k-points) and 9 s (200 k-points) on 4 vCPUs (AMD EPYC).", "r²SCAN single point with band energies, 6 runs (9 atoms, 75 k-points): from 8 s (bands at 6 k-points) to 25 s (bands at 40 k-points) on 4 vCPUs, summing to 84 s.", "r²SCAN+SOC single point with band energies (9 atoms, 75 k-points, with a search for the band edges over many further k-points): 76 s on 16 vCPUs (Intel Xeon).", "Together these used 27 vCPU-minutes."]}}